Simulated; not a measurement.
{"formula": "Pb3US6", "space_group": "P2_1/c", "property": "orbital make-up of the electronic states", "method": {"name": "r²SCAN+rVV10, with Löwdin's projections of the states", "program": "our DFT code", "known_error": "In our tests on 61 crystals, our DFT code and VASP agreed within 0.05 eV on a centre and 1 point on a share nine times in ten, but another choice of orbitals often changes a share by 10 to 60% of itself, and typically moves a centre by 0.1 eV, or by 0.3 for an early metal's d and 0.7 for a metal's p."}, "notes": ["Our DFT code projects the states on free atoms' orbitals, made orthogonal by Löwdin's method, and our own script averages over energy, so counts and shares are approximate.", "A shell's centre is the mean energy of the middle 80% of its filled states, over all its element's atoms, and its marks are the means around their 10% and 90% points. Its count includes its share of the bonds, so a formally empty shell has one too.", "Energies are from the valence-band top, and states are counted down to −12 eV, or −17 for Pb 6s, Pb 6p, U 6d and S 3p. A shell may have gaps between its marks, so its centre is a mean and needn't be a level. Weight in a distant band can pull a mark far out, and the centre too.", "In reality the 5f states of U are much changed by spin–orbit coupling and by correlation, which are left out, so their figures are only a rough guide.", "The shares of the highest filled and the lowest empty state are means over any states that are degenerate with them. Those within 0.3 eV can differ, since a flatter band nearby can outweigh that state.", "The rest of the states lies in shells that aren't named, such as most elements' outer s, or in no orbital, as between the atoms. Most metals' empty p shells aren't projected on, so their neighbours' counts and shares take in part of that weight.", "The d shell of U is wide enough to take in part of the neighbours' states, so its weight in the filled states can be too high.", "These states are calculated without spin–orbit coupling, which would split Pb 6p.", "The remaining notes are on the crystal's structure and ground state.", "The ground state's two gaps alone don't show whether spin–orbit coupling has inverted the bands.", "Without spin–orbit coupling, the gap in r²SCAN+rVV10 of a compound of Pb, Bi or Po can be far wider than the real one, as it is in PbTe and Bi₂Te₃.", "With spin–orbit coupling a gap in r²SCAN+rVV10 is usually too narrow, unless the bands are inverted, so it needn't be nearer the real one than the gap without."], "structure": {"cell": {"a": 6.859, "b": 7.569, "c": 11.789, "beta": 122}, "sites": [["Pb", "2a", 0, 0, 0], ["Pb", "4e", 0.2056, 0.0742, 0.7275], ["U", "2d", 0.5, 0, 0.5], ["S", "4e", 0.1402, 0.168, 0.4518], ["S", "4e", 0.2647, 0.7153, 0.4208], ["S", "4e", 0.404, 0.0596, 0.2627]], "relaxed_in": "r²SCAN+rVV10", "starting_structure": "a calculated one from the Alexandria database"}, "values": {"filled_shells": {"Pb 6s": {"electrons_per_atom": 1.9, "centre_eV": -6.93, "lower_mark_eV": -9.6, "upper_mark_eV": -1.3}, "Pb 6p": {"electrons_per_atom": 1.5, "centre_eV": null, "lower_mark_eV": null, "upper_mark_eV": -1.7}, "U 6d": {"electrons_per_atom": 2.9, "centre_eV": null, "lower_mark_eV": null, "upper_mark_eV": -1.6}, "U 5f": {"electrons_per_atom": 2.8, "centre_eV": -1.58, "lower_mark_eV": -2.9, "upper_mark_eV": -0.7}, "S 3p": {"electrons_per_atom": 4.5, "centre_eV": -2.25, "lower_mark_eV": -4.4, "upper_mark_eV": -0.9}}, "shares_within_0.3_eV_of_the_valence_band_top_percent": {"S 3p": 74, "Pb 6s": 12, "U 5f": 8, "Pb 6p": 3, "U 6d": 1, "the rest": 2}, "shares_within_0.3_eV_of_the_conduction_band_bottom_percent": {"U 5f": 93, "Pb 6p": 3, "S 3p": 2, "the rest": 1}, "shares_of_the_highest_filled_state_percent": {"S 3p": 82, "Pb 6s": 12, "Pb 6p": 3, "the rest": 2}, "shares_of_the_lowest_empty_state_percent": {"U 5f": 98, "Pb 6p": 1, "the rest": 1}}, "ground_state": {"method": "r²SCAN+rVV10", "program": "our DFT code", "energy_above_hull_meV_per_atom": 64, "magnetic_order": "none"}, "notes_on_the_results": {"notes": ["Part of Pb 6p lies far down, among the s bands, which pull its lower mark down to −12.2 eV, and can pull its centre too, which comes out at −4.28 eV, so neither is given as a value.", "Part of U 6d lies far down, among the s bands, which pull its lower mark down to −12.4 eV, and can pull its centre too, which comes out at −4.97 eV, so neither is given as a value."]}, "run_times": {"this_property": ["Our DFT code, r²SCAN+rVV10 single point with density of states (20 atoms, 60 k-points, 384-point k-mesh for the density of states): 1.7 min on 16 vCPUs (Intel Xeon)."]}}